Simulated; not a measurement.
{"material": "amorphous B₆₂N₁₄Si₁₃H₁₁ at 2.615 g/cm³", "family": "covalent amorphous films", "design": {"base": "B", "second": "Si", "second_percent": 13, "third": "H", "third_percent": 11, "fourth": "N", "fourth_percent": 14, "packing": 103}, "nominal_atomic_percent": {"B": 62.0, "H": 11.0, "N": 14.0, "Si": 13.0}, "method": "One cell of this glass, which learned potentials quenched from the melt and DFT then relaxed. One cell's values scatter about the glass's. Springs hindered gas molecules from forming while it was hot, and where there is Si they also hinder any O from bonding to C or H. The density is an input. So fast a quench leaves far more dangling bonds than a real film has, and the composition may really crystallise or unmix. VASP then calculated the cells in r²SCAN+rVV10 at one k-point, without spin. A cell counts as relaxed if no force is over 0.15 eV/Å. A learned potential proposes how the ions follow a strain or a field, and directions in which it slides are pinned. That can leave one cell's modulus a fifth too high. The moduli are Voigt's averages, an upper bound. Neighbours are counted within 0.4 Å of the sum of their covalent radii but not across four-membered rings, and their means are over the atoms other than hydrogen. The mean bond length averages each kind of bond's median, and leaves out bonds to hydrogen. The formation energy is from the elements' crystals and molecules, whose runs had their own cutoff and k-meshes, with no correction. The electrons' responses are plain r²SCAN's. The spectrum is of independent electrons on a finer mesh, with the empty bands raised by HSE06's shift. The index is at 633 nm, from ε∞ in a finite field, with that spectrum's dispersion. A defect's absorption can pull a cell's index below √ε∞.", "check_against_measurements": {"summary": "Against measurements on deposited films, at their measured densities, this method's mean error, and its root-mean-square error in a change, were: Young's modulus 15% high and 31% (9 cases, and 4 with no value); index 31% high and 76% (10 cases, and 7 with no value); dielectric constant κ 4% low and 23% (13 cases, and 1 with no value). Over amorphous materials of all sorts, they were 1% high and 2% for 50 bond lengths, and 1% high and 13% for 53 coordination numbers. The index did no better than predicting no change. No formation energy or thermal conductivity was compared.", "properties": {"Young's modulus": {"bar": "missed, with an error in a change of 31%, against a bar of 22% and 143% for predicting no change", "least_change_taken_as_resolved": "37%"}, "dielectric constant κ": {"bar": "missed, with an error in a change of 23%, against a bar of 15% and 40% for predicting no change", "least_change_taken_as_resolved": "27%"}, "mean bond length": {"bar": "missed, with an error in a change of 2.7% among films, against a bar of 2% and 22% for predicting no change", "least_change_taken_as_resolved": "4%"}, "mean coordination number": {"bar": "missed, with an error in a change of 13% (15% among films), against a bar of 10% and 69% for predicting no change", "least_change_taken_as_resolved": "17%"}}, "failed": {"refractive index": "an error in a change of 76%, against a bar of 3.5% and 18% for predicting no change"}}, "atoms_in_the_cell": {"B": 67, "H": 12, "N": 15, "Si": 14}, "density_g_per_cm3": 2.615, "youngs_modulus_gpa": 320.238, "mean_coordination": 5.052, "mean_bond_length_angstrom": 1.801, "formation_energy_ev_per_atom": -0.043, "pressure_gpa": 5.287, "bulk_modulus_gpa": 183.343, "shear_modulus_gpa": 132.451, "failures": [], "structure_from_the_learned_potential": {"cubic_cell_side_angstrom": 9.475, "positions_angstrom": {"B": [[5.305, 8.344, 3.513], [8.933, 9.437, 8.437], [5.013, 4.979, 3.64], [1.91, 7.064, 7.551], [3.386, 4.477, 3.74], [5.257, 4.011, 7.505], [4.318, 6.396, 7.168], [6.698, 5.728, 6.59], [0.216, 2.538, 8.298], [3.588, 3.133, 1.215], [0.705, 3.809, 1.93], [5.988, 1.885, 5.348], [9.412, 6.578, 2.047], [4.157, 2.081, 5.343], [6.243, 3.555, 9.023], [1.175, 7.508, 4.366], [5.006, 1.359, 6.683], [1.203, 5.448, 2.586], [5.29, 3.674, 1.191], [9.367, 4.224, 8.094], [5.905, 3.691, 2.877], [9.373, 8.404, 5.12], [7.971, 8.819, 4.006], [9.119, 6.545, 0.26], [2.686, 4.44, 2.108], [3.771, 5.556, 8.946], [8.47, 3.879, 1.401], [0.246, 3.577, 0.259], [7.906, 0.482, 6.662], [7.046, 3.183, 5.863], [9.063, 4.93, 2.608], [2.819, 2.213, 6.548], [8.833, 3.338, 5.502], [1.2, 5.333, 7.539], [9.136, 7.61, 3.489], [0.786, 5.167, 9.305], [5.309, 2.412, 8.058], [2.12, 0.506, 6.602], [8.041, 5.662, 1.376], [2.166, 6.051, 8.935], [3.889, 5.655, 2.49], [4.691, 2.438, 2.409], [7.53, 4.466, 8.237], [0.763, 0.962, 8.991], [8.745, 0.552, 5.176], [7.435, 2.851, 2.392], [7.262, 8.307, 8.175], [3.353, 8.809, 6.846], [6.722, 1.819, 6.987], [1.819, 1.793, 7.882], [3.123, 2.957, 2.945], [8.713, 7.677, 8.488], [4.553, 3.215, 3.98], [4.996, 9.173, 8.556], [1.406, 5.812, 4.356], [4.018, 4.822, 0.943], [8.306, 3.139, 7.173], [8.141, 1.468, 8.102], [6.741, 1.905, 8.962], [0.148, 1.96, 4.744], [2.294, 7.537, 0.24], [6.756, 2.688, 0.919], [8.333, 7.583, 6.572], [8.536, 4.88, 9.464], [5.47, 5.193, 1.979], [1.264, 6.447, 0.957], [1.035, 0.364, 5.291]], "H": [[3.746, 1.21, 4.643], [4.557, 6.516, 8.858], [3.499, 6.751, 2.648], [3.282, 5.925, 5.174], [5.483, 4.481, 5.503], [5.041, 1.32, 2.357], [6.304, 1.345, 0.544], [7.183, 5.613, 7.842], [1.82, 8.562, 9.277], [6.286, 1.151, 4.454], [6.35, 5.902, 0.344], [5.371, 5.776, 4.437]], "N": [[4.061, 0.286, 9.443], [6.109, 8.393, 9.031], [6.138, 4.343, 6.275], [5.163, 8.396, 2.103], [4.051, 4.906, 7.502], [2.711, 5.105, 4.945], [7.195, 8.628, 6.726], [7.984, 6.246, 5.928], [6.571, 6.11, 1.328], [6.612, 8.1, 4.262], [2.552, 9.253, 2.371], [4.315, 8.453, 4.525], [5.578, 6.704, 6.571], [4.759, 9.35, 7.042], [3.232, 7.376, 6.969]], "Si": [[3.497, 1.904, 9.078], [0.066, 5.214, 5.8], [0.623, 8.473, 7.138], [2.586, 4.228, 6.624], [1.25, 2.3, 3.105], [2.647, 8.826, 4.051], [3.638, 8.619, 1.212], [5.663, 8.285, 5.843], [6.515, 7.986, 1.178], [7.593, 6.507, 4.166], [7.848, 4.088, 3.927], [8.305, 1.33, 3.267], [1.146, 0.541, 1.594], [8.588, 8.841, 1.945]]}}, "structure_relaxed_by_dft": {"cubic_cell_side_angstrom": 9.475, "positions_angstrom": {"B": [[5.269, 8.356, 3.475], [8.937, 9.454, 8.423], [5.042, 4.949, 3.63], [1.95, 7.098, 7.673], [3.398, 4.506, 3.748], [5.283, 3.98, 7.476], [4.323, 6.402, 7.252], [6.685, 5.735, 6.587], [0.187, 2.577, 8.283], [3.529, 3.175, 1.202], [0.7, 3.8, 1.895], [6.023, 1.882, 5.365], [9.445, 6.588, 2.042], [4.153, 2.095, 5.344], [6.222, 3.501, 9.065], [1.298, 7.303, 4.06], [5.035, 1.368, 6.682], [1.246, 5.499, 2.564], [5.248, 3.662, 1.174], [9.347, 4.223, 8.106], [5.884, 3.623, 2.832], [9.452, 8.389, 5.036], [8.006, 8.81, 4.011], [9.101, 6.551, 0.271], [2.68, 4.523, 2.123], [3.769, 5.511, 8.912], [8.476, 3.908, 1.458], [0.217, 3.576, 0.282], [7.903, 0.497, 6.641], [7.055, 3.166, 5.904], [9.138, 4.953, 2.633], [2.828, 2.166, 6.541], [8.795, 3.361, 5.501], [1.213, 5.329, 7.556], [9.123, 7.599, 3.471], [0.732, 5.184, 9.292], [5.322, 2.377, 8.103], [2.085, 0.491, 6.663], [8.049, 5.675, 1.391], [2.178, 6.005, 8.96], [3.917, 5.675, 2.512], [4.631, 2.436, 2.37], [7.501, 4.459, 8.255], [0.657, 1.099, 9.023], [8.797, 0.562, 5.181], [7.446, 2.858, 2.444], [7.265, 8.314, 8.123], [3.34, 8.816, 6.883], [6.755, 1.804, 7.0], [1.846, 1.86, 7.876], [3.09, 2.994, 2.938], [8.777, 7.746, 8.503], [4.545, 3.193, 3.956], [4.999, 9.148, 8.518], [1.402, 5.73, 4.507], [4.04, 4.868, 0.949], [8.262, 3.149, 7.174], [8.18, 1.475, 8.111], [6.784, 1.896, 8.989], [0.175, 1.998, 4.787], [2.234, 7.551, 0.159], [6.746, 2.66, 1.004], [8.341, 7.616, 6.521], [8.498, 4.87, 0.017], [5.483, 5.182, 1.979], [1.272, 6.408, 0.93], [1.117, 0.37, 5.212]], "H": [[3.737, 1.193, 4.668], [4.524, 6.542, 8.702], [3.564, 6.773, 2.71], [3.311, 5.912, 5.238], [5.474, 4.484, 5.495], [4.957, 1.306, 2.305], [6.445, 1.33, 0.624], [7.167, 5.632, 7.888], [1.51, 8.531, 0.108], [6.282, 1.126, 4.47], [6.361, 5.897, 0.353], [5.372, 5.724, 4.454]], "N": [[4.047, 0.253, 9.392], [6.122, 8.358, 8.992], [6.137, 4.34, 6.263], [5.119, 8.413, 2.062], [4.064, 4.826, 7.503], [2.741, 5.088, 4.992], [7.196, 8.629, 6.684], [7.991, 6.261, 5.953], [6.566, 6.123, 1.342], [6.606, 8.085, 4.22], [2.537, 9.35, 2.294], [4.298, 8.472, 4.487], [5.57, 6.693, 6.567], [4.765, 9.349, 7.02], [3.23, 7.385, 6.981]], "Si": [[3.547, 1.908, 9.069], [0.052, 5.183, 5.877], [0.688, 8.498, 7.075], [2.6, 4.193, 6.641], [1.23, 2.324, 3.107], [2.569, 8.799, 3.977], [3.582, 8.604, 1.151], [5.627, 8.271, 5.81], [6.479, 7.98, 1.17], [7.594, 6.488, 4.195], [7.9, 4.159, 3.905], [8.408, 1.361, 3.248], [1.108, 0.588, 1.54], [8.541, 8.829, 1.94]]}}, "run_times": ["melt and quenches on learned NEPs in LAMMPS, and an anneal on PET-MAD-S 1.6, 6 runs (106 to 108 atoms): 8,057 to 8,450 s each on 4 vCPUs (AMD EPYC).", "r²SCAN+rVV10 relaxation in VASP, 6 runs (106 to 108 atoms): 314 to 1,270 s each on 16 vCPUs (AMD EPYC, Intel Xeon).", "r²SCAN response to a field in VASP, 3 runs (108 atoms): 873 to 2,275 s each on 16 vCPUs (AMD EPYC).", "r²SCAN+rVV10 force constants in VASP, 2 runs (108 atoms): 505 to 650 s each on 16 vCPUs (AMD EPYC).", "r²SCAN+rVV10 elastic constants in VASP, 6 runs (106 to 108 atoms): 386 to 1,321 s each on 16 vCPUs (AMD EPYC, Intel Xeon).", "HSE06 levels in VASP, 4 runs (108 atoms): 62 to 71 s each on 16 vCPUs (AMD EPYC).", "r²SCAN optical spectrum in VASP, 4 runs (108 atoms): 221 to 302 s each on 16 vCPUs (AMD EPYC).", "a step, with no result: 2,002 s on 16 vCPUs (Intel Xeon).", "r²SCAN response to a field in VASP, with no result: 2,523 s on 16 vCPUs (AMD EPYC)."]}